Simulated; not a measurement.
{"formula": "BiCrBO5", "space_group": "C2/c", "property": "plasma frequency and Fermi velocity", "method": {"name": "r²SCAN+U (U = 1 eV on Cr)", "program": "The DFT code and BoltzTraP2 26.3.1", "known_error": "In our tests on 28 metals, its plasma frequencies missed the measured ones by 13% in the median and were mostly too high, most of all in the magnets Fe and FeSn, at 1.7 and 2.6 times the measured."}, "notes": ["BoltzTraP2 interpolated the bands from 7602 irreducible k-points. The sums over the Fermi surface are at 300 K, without spin–orbit coupling. The plasma frequency is Drude's, unscreened. All electrons are taken to have one mean free path λ, which isn't calculated. Correlations that make electrons heavier are left out.", "These figures depend on the U, and this method can leave a real Mott insulator metallic.", "These are the figures of the magnetic order that is given, and can change much with that order.", "The remaining notes are on the crystal's structure and ground state.", "r²SCAN+U can choose the wrong magnetic order, or give one to a crystal that really has none."], "caution": "The crystal's structure or ground state is in some doubt; see the notes after the results.", "values": {"plasma_frequency_eV": 1.53, "rms_fermi_velocity_1e5_m_per_s": 2.34, "resistivity_times_mean_free_path_1e-16_ohm_m2": 53.5, "lowest_plasma_frequency_eV": 0.54, "highest_plasma_frequency_eV": 2.26, "resistivity_times_mean_free_path_along_best_axis_1e-16_ohm_m2": 27.3, "resistivity_times_mean_free_path_along_worst_axis_1e-16_ohm_m2": 300, "spin_polarisation_of_current_percent": 100}, "structure": {"cell": {"a": 6.327, "b": 8.42, "c": 6.712, "beta": 112.48}, "sites": [["Bi", "4e", 0, 0.3434, 0.25], ["Cr", "4a", 0, 0, 0], ["B", "4e", 0, 0.6847, 0.25], ["O", "4e", 0, 0.0704, 0.25], ["O", "8f", 0.0969, 0.216, 0.6215], ["O", "8f", 0.1746, 0.4242, 0.908]], "relaxed_in": "r²SCAN+U (U = 1 eV on Cr)", "starting_structure": "a calculated one from the Alexandria database"}, "ground_state": {"method": "r²SCAN+U", "program": "dft", "energy_above_hull_meV_per_atom": 101, "magnetic_order": "ferromagnetic"}, "notes_on_the_results": {"notes": ["The plasma frequency is 2.26 eV along c, 1.29 along b and 0.54 normal to the bc plane, with a root mean square of 1.53.", "The resistivity times λ is 27.3 × 10⁻¹⁶ Ω m² along c, 62.4 along b and 300 normal to the bc plane, with a harmonic mean of 53.5.", "The mean plasma frequency is 1.53 eV for the majority spin and 0.00 eV for the minority spin, which add in squares. In these sums the two spins have 0.17 and 0.00 states per eV and atom. With one relaxation time, the current's spin polarisation is 100%, in favour of the majority spin.", "The remaining notes are on the crystal's structure and ground state.", "The crystal comes out as a metal with its U, which suits insulators: a U favours moments, and an order of charges or orbitals that would open a gap can be missed."]}, "run_times": {"this_property": ["r²SCAN+U single point with band energies, 23 runs (16 atoms, 768 k-points, spin-polarised): from 35 s (bands at 678 k-points) to 68 s (bands at 691 k-points) on 16 vCPUs (AMD EPYC), summing to 21 min.", "BoltzTraP2, band interpolation and Boltzmann transport, 4 runs (16 atoms, 5 bands): from 4 s (149 irreducible k-points) to 47 s (2,714 irreducible k-points) on 4 vCPUs (AMD EPYC), summing to 62 s.", "BoltzTraP2, band interpolation and Boltzmann transport (16 atoms, 5 bands, 7,602 irreducible k-points): 3.3 min on 32 vCPUs (Intel Xeon).", "Together these used 7.4 vCPU-hours."]}}